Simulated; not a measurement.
{"formula": "Cu8Al2Si", "space_group": "C2/m", "property": "relaxed structure and formation energy", "method": {"name": "r²SCAN", "program": "dft", "known_error": "On alloys and other crystals with few anions or none in our tests, it missed measured formation enthalpies by 0.05 eV per atom and volumes by 1.5% on average. Its competing phases and elements may have used any of our builds. Put on one zero, their energies agreed within 0.13 meV per atom in nine of ten, but about one magnetic run in fifty ended in another state."}, "notes": ["The hull is built from a list of measured and predicted phases of these elements, in the same method. Most of those were relaxed by a learned potential and then loosely by DFT, which in a few left the potential's cell as it was.", "In our tests the cohesive energies of 22 transition metals missed by 0.4 eV per atom on average, and a compound carries its elements' errors in proportion.", "The states at the Fermi level are averaged over about 0.1 eV.", "A label such as Cu1 counts that element's sites, in the structure's order.", "The formation energy is relative to fcc Cu, fcc Al and diamond Si.", "Our list of phases has no other structure of this formula, so none was compared."], "structure": {"cell": {"a": 12.863, "b": 3.713, "c": 5.785, "beta": 107.32}, "sites": [["Cu", "4i", 0.0907, 0, 0.442], ["Cu", "4i", 0.1763, 0, 0.9072], ["Cu", "4i", 0.3601, 0, 0.8189], ["Cu", "4i", 0.4605, 0, 0.27], ["Al", "4i", 0.281, 0, 0.354], ["Si", "2a", 0, 0, 0]], "relaxed_in": "r²SCAN", "before_relaxation": {"source": "a calculated one from the Alexandria database", "space_group": "C2/m", "cell": {"a": 13.099, "b": 3.723, "c": 5.858, "beta": 107.04}, "sites": [["Cu", "4i", 0.0912, 0, 0.4432], ["Cu", "4i", 0.1772, 0, 0.9092], ["Cu", "4i", 0.3608, 0, 0.8168], ["Cu", "4i", 0.4591, 0, 0.2695], ["Al", "4i", 0.2801, 0, 0.3543], ["Si", "2a", 0, 0, 0]]}}, "values": {"formation_energy_eV_per_atom": -0.136, "energy_above_hull_meV_per_atom": 32, "cohesive_energy_eV_per_atom": 4.05, "band_gap_eV": 0.0, "states_at_fermi_level_per_eV_per_atom": 0.25, "unenhanced_sommerfeld_coefficient_mJ_per_K2_per_mol_of_atoms": 0.58, "density_g_per_cm3": 7.43, "volume_Å3_per_atom": 11.99, "magnetic_order": "none", "dimensions_of_bonding": 3, "is_polar": false, "nearest_neighbours_Å": {"Cu–Si": 2.47, "Cu–Al": 2.5, "Cu–Cu": 2.5}, "neighbours": {"Cu1": "1 Si at 2.47 Å, 8 Cu at 2.50 to 2.70 Å and 3 Al (2 at 2.53 and 1 at 2.64 Å) [cuboctahedron]", "Cu2": "1 Si at 2.48 Å, 3 Al (1 at 2.53 and 2 at 2.55 Å) and 8 Cu at 2.55 to 2.64 Å [cuboctahedron]", "Cu3": "7 Cu at 2.51 to 2.59 Å, 3 Al at 2.58 Å and 2 Si at 2.58 Å [cuboctahedron]", "Cu4": "1 Al at 2.50 Å, 9 Cu at 2.50 to 2.70 Å and 2 Si at 2.57 Å [cuboctahedron]", "Al": "10 Cu at 2.50 to 2.64 Å and 2 Al at 2.78 Å [cuboctahedron]", "Si": "12 Cu at 2.47 to 2.58 Å [cuboctahedron]"}, "shortest_distances_of_other_pairs_Å": {"Al–Si": 3.58, "Si–Si": 3.71}, "lowest_mixture_of_other_formulas": [{"formula": "Cu9Al4", "space_group": "P-43m", "share_of_atoms": 0.591, "formation_energy_eV_per_atom": -0.23, "structure_is_from": "the Materials Project"}, {"formula": "Cu4Si", "space_group": "P2_13", "share_of_atoms": 0.398, "formation_energy_eV_per_atom": -0.081, "structure_is_from": "our own calculations"}, {"formula": "Si", "share_of_atoms": 0.011}], "energy_above_that_mixture_meV_per_atom": 32}, "notes_on_the_results": {"notes": ["DFT reaches this structure both by itself and after a learned potential has taken the relaxation's first steps. No distortion of lower symmetry was looked for, except any that an order of spins or orbitals brings, so the crystal may be unstable against one.", "The relaxed crystal is itself among the listed phases, one from Alexandria.", "No lower state came from starting with parallel spins."]}, "run_times": {"relaxation_and_ground_state": ["The learned potential PET-MAD, first guess at the structure, which DFT may not use (11 atoms): 12 s on 4 vCPUs (AMD EPYC).", "r²SCAN single point, 3 runs (11 atoms): from 12 s (240 k-points, light settings) to 15 s (72 k-points, spin-polarised) on 4 vCPUs (AMD EPYC), summing to 41 s.", "r²SCAN single point, 3 runs (11 atoms): from 8 s (240 k-points, spin-polarised, light settings) to 13 s (784 k-points) on 16 vCPUs (AMD EPYC), summing to 30 s.", "r²SCAN relaxation, 3 runs (11 atoms): from 9 s (120 k-points, 5 steps) to 31 s (784 k-points, 7 steps) on 16 vCPUs (AMD EPYC), summing to 58 s.", "r²SCAN single point with band energies (11 atoms, 384 k-points, bands at 501 k-points): 17 s on 16 vCPUs (AMD EPYC).", "Together these used 32 vCPU-minutes."]}}